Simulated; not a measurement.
{"formula": "CaMg3Br8", "space_group": "R-3m", "property": "effective masses", "method": {"name": "r²SCAN+rVV10 without spin–orbit coupling or phonons, as the bare bands' conductivity masses, averaged over each edge's carriers at 300 K", "program": "The DFT code and BoltzTraP2 26.3.1", "known_error": "In our tests against HSE06 with spin–orbit coupling, r²SCAN's mean masses were 8% off for the electrons of 12 semiconductors and 13% off for the holes of nine, which were mostly too light."}, "notes": ["A carrier's mass is the harmonic mean over directions.", "The distance to the next band is the least at one k-point, among the states within 0.1 eV of the edge.", "The remaining notes are on the crystal's structure and ground state.", "The gap of a halide in r²SCAN+rVV10 is typically 25 to 35% too narrow, by our tests."], "structure": {"cell": {"a": 7.862, "c": 18.855}, "sites": [["Ca", "3a", 0, 0, 0], ["Mg", "9e", 0.5, 0, 0], ["Br", "6c", 0, 0, 0.2542], ["Br", "18h", 0.1575, 0.8425, 0.5859]], "relaxed_in": "r²SCAN+rVV10", "starting_structure": "a calculated one from the Alexandria database"}, "values": {"electron_mass_mₑ": 0.33, "electron_masses_by_direction_mₑ": {"in the ab plane": 0.3, "along c": 0.38}, "electron_density_of_states_mass_mₑ": 0.32, "effective_density_of_conduction_states_at_300_K_per_cm3": 4.6e+18, "conduction_bottom_at": "Γ", "distance_to_the_next_conduction_band_eV": 0.37, "hole_mass_mₑ": 1.4, "hole_masses_by_direction_mₑ": {"in the ab plane": 4.0, "along c": 0.58}, "hole_density_of_states_mass_mₑ": 2.3, "effective_density_of_valence_states_at_300_K_per_cm3": 8.7e+19, "valence_top_at": "Γ", "distance_to_the_next_valence_band_eV": 0.11}, "ground_state": {"method": "r²SCAN+rVV10", "program": "dft", "energy_above_hull_meV_per_atom": 16, "magnetic_order": "none"}, "notes_on_the_results": {"notes": ["The remaining notes are on the crystal's structure and ground state.", "The crystal's relaxation began in space group C2/m with 12 atoms in the primitive cell, and ended within 0.03 Å of the higher symmetry of space group R-3m."]}, "run_times": {"this_property": ["r²SCAN+rVV10 single point with band energies, 2 runs (12 atoms, 3×3×3 k-mesh): 9 s (bands at 12 k-points) and 15 s (bands at 28 k-points) on 4 vCPUs (Intel Xeon).", "r²SCAN+rVV10 single point with band energies, 4 runs (12 atoms, 3×3×3 k-mesh): from 5 s (bands at 142 k-points) to 18 s (bands at 320 k-points) on 16 vCPUs, summing to 36 s.", "BoltzTraP2, band interpolation and Boltzmann transport (12 atoms, 9 bands, 322 irreducible k-points): 11 s on 4 vCPUs (AMD EPYC).", "Together these used 12 vCPU-minutes."]}}